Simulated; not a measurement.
{"formula": "BiSBr", "space_group": "Pnma", "property": "effective masses", "method": {"name": "r²SCAN+rVV10 without spin–orbit coupling or phonons, as the bare bands' conductivity masses, averaged over each edge's carriers at 300 K", "program": "The DFT code and BoltzTraP2 26.3.1", "known_error": "Without spin–orbit coupling, masses in compounds of Tl, Pb, Bi, Po or At can be far off, and in our tests on two lead chalcogenides were about four times the measured ones or more."}, "notes": ["A carrier's mass is the harmonic mean over directions.", "The distance to the next band is the least at one k-point, among the states within 0.1 eV of the edge.", "Spin–orbit coupling on its heavy atoms can change the masses markedly.", "Coordinates of k are in the reciprocal axes of the conventional cell.", "The remaining notes are on the crystal's structure and ground state.", "Without spin–orbit coupling, the gap in r²SCAN+rVV10 of a compound of Pb, Bi or Po can be far wider than the real one, as it is in PbTe and Bi₂Te₃.", "With spin–orbit coupling a gap in r²SCAN+rVV10 is usually too narrow, so it needn't be nearer the real one than the gap without."], "caution": "Some of these results are doubtful; see the notes after them.", "structure": {"cell": {"a": 8.23, "b": 4.06, "c": 9.821}, "sites": [["Bi", "4c", 0.1366, 0.25, 0.132], ["S", "4c", 0.3344, 0.25, 0.4483], ["Br", "4c", 0.0106, 0.25, 0.6742]], "relaxed_in": "r²SCAN+rVV10", "starting_structure": "a calculated one from the Materials Project"}, "values": {"electron_mass_mₑ": 0.5, "electron_masses_by_direction_mₑ": {"along b": 0.27, "along c": 0.63, "along a": 1.4}, "electron_density_of_states_mass_mₑ": 1.4, "effective_density_of_conduction_states_at_300_K_per_cm3": 4.2e+19, "conduction_bottom_at": "near k = (0.22, 0, 0.36)", "distance_to_the_next_conduction_band_eV": 0.0, "hole_mass_mₑ": 1.5, "hole_masses_by_direction_mₑ": {"along c": 1.1, "along b": 1.7, "along a": 2.4}, "hole_density_of_states_mass_mₑ": 2.5, "effective_density_of_valence_states_at_300_K_per_cm3": 9.6e+19, "valence_top_at": "near k = (0, 0.19, 0)", "distance_to_the_next_valence_band_eV": 0.0}, "ground_state": {"method": "r²SCAN+rVV10", "program": "dft", "energy_above_hull_meV_per_atom": 0, "magnetic_order": "none"}, "notes_on_the_results": {"notes": ["With spin–orbit coupling the conduction bottom is at Γ, so the electrons' masses may differ from these."]}, "run_times": {"this_property": ["r²SCAN+rVV10 single point with band energies, 6 runs (12 atoms, 36 k-points): from 7 s (bands at 40 k-points) to 16 s (bands at 320 k-points) on 16 vCPUs (AMD EPYC), summing to 79 s.", "r²SCAN+rVV10 single point with band energies (12 atoms, 36 k-points, bands at 2 k-points): 10 s on 4 vCPUs (AMD EPYC).", "BoltzTraP2, band interpolation and Boltzmann transport (12 atoms, 8 bands, 730 irreducible k-points): 23 s on 4 vCPUs (AMD EPYC).", "Together these used 23 vCPU-minutes."]}}